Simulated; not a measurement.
{"formula": "Mn2Au3", "space_group": "C2/m", "property": "relaxed structure and formation energy", "method": {"name": "r²SCAN", "program": "our DFT code", "known_error": "On magnetic metals in our tests, it missed measured formation enthalpies by 0.08 eV per atom and volumes by 2% on average. Its competing phases and elements may have used any of our builds. Put on one zero, their energies agreed within 0.13 meV per atom in nine of ten, but about one magnetic run in fifty ended in another state."}, "notes": ["A learned potential took the relaxation's first steps, and DFT finished it. No distortion of lower symmetry was looked for, except any that an order of spins or orbitals brings, so the crystal may be unstable against one.", "The values with spin–orbit coupling rest on a further run, with no atom moved and the spins started along c. All the others leave it out. In our tests on six compounds, our DFT code and VASP differed by 0.01 eV per atom on average in the coupling's effect on the formation energy.", "The hull is built from a list of measured and predicted phases of these elements, in the same method. Most of those were relaxed by a learned potential and then loosely by DFT, which in a few left the potential's cell as it was.", "In our tests the cohesive energies of 22 transition metals missed by 0.4 eV per atom on average, and a compound carries its elements' errors in proportion.", "The states at the Fermi level are averaged over about 0.1 eV.", "A label such as Au1 counts that element's sites, in the structure's order.", "The formation energy is relative to antiferromagnetic δ-Mn (lower in r²SCAN than its usual form) and fcc Au.", "r²SCAN can give a metal moments that are too large, or that the real one lacks, and can choose the wrong order.", "r²SCAN's large moments on Mn made several metals' volumes over 5% too large in our tests."], "values": {"formation_energy_eV_per_atom": -0.315, "energy_above_hull_meV_per_atom": 11, "cohesive_energy_eV_per_atom": 3.66, "band_gap_eV": 0.0, "states_at_fermi_level_per_eV_per_atom": 0.29, "unenhanced_sommerfeld_coefficient_mJ_per_K2_per_mol_of_atoms": 0.69, "density_g_per_cm3": 14.14, "volume_Å3_per_atom": 16.46, "magnetic_order": "antiferromagnetic", "kind_of_order_is_decided_in_this_method": true, "net_moment_μB_per_formula_unit": 0.0, "formation_energy_with_spin_orbit_eV_per_atom": -0.334, "band_gap_with_spin_orbit_eV": 0.0, "states_at_fermi_level_with_spin_orbit_per_eV_per_atom": 0.29, "dimensions_of_bonding": 3, "is_polar": false, "nearest_neighbours_Å": {"Mn–Au": 2.77}, "neighbours": {"Mn": "9 Au at 2.77 to 2.94 Å and 3 Mn (1 at 2.88 and 2 at 2.92 Å) [cuboctahedron]", "Au1": "6 Mn (4 at 2.79 and 2 at 2.94 Å) and 6 Au (4 at 2.85 and 2 at 2.97 Å) [cuboctahedron]", "Au2": "6 Mn at 2.77 to 2.90 Å and 6 Au at 2.81 to 2.97 Å [cuboctahedron]"}, "lowest_mixture_of_other_formulas": [{"formula": "Mn3Au5", "space_group": "P4/mmm", "share_of_atoms": 0.8, "formation_energy_eV_per_atom": -0.314, "structure_is_from": "Alexandria"}, {"formula": "MnAu", "space_group": "P4/mmm", "share_of_atoms": 0.2, "formation_energy_eV_per_atom": -0.345, "structure_is_from": "the Materials Project"}], "energy_above_that_mixture_meV_per_atom": 5}, "structure": {"cell": {"a": 9.04, "b": 3.937, "c": 6.364, "beta": 133.37}, "sites": [["Mn", "4i", 0.4061, 0, 0.2041], ["Au", "2a", 0, 0, 0], ["Au", "4i", 0.199, 0, 0.6126]], "relaxed_in": "r²SCAN", "before_relaxation": {"source": "a calculated one from the Alexandria database", "space_group": "C2/m", "cell": {"a": 8.916, "b": 4.05, "c": 6.311, "beta": 132.34}, "sites": [["Mn", "4i", 0.4099, 0, 0.2036], ["Au", "2a", 0, 0, 0], ["Au", "4i", 0.2004, 0, 0.6159]]}}, "notes_on_the_results": {"notes": ["The crystal lies 11 meV per atom above another structure of this formula, one from Alexandria in space group I4/mmm. That structure has a formation energy of −0.326 eV per atom and 16.6 Å³ per atom, and is listed with 5 atoms in its primitive cell. On its own mesh of k-points, that structure's gap is zero in r²SCAN."]}, "run_times": {"relaxation_and_ground_state": ["The learned potential PET-OMat, first guess at the structure, which DFT may not use (5 atoms): 6 s on 4 vCPUs (AMD EPYC).", "Our DFT code, r²SCAN single point, 5 runs (5 atoms, spin-polarised): from 11 s (600 k-points, light settings) to 35 s (560 k-points, light settings) on 4 vCPUs, summing to 85 s.", "Our DFT code, r²SCAN single point, 12 runs (spin-polarised): from 9 s to 30 s (both of those: 10 atoms, 300 k-points, light settings) on 16 vCPUs, summing to 3.6 min.", "Our DFT code, r²SCAN relaxation, 5 runs (spin-polarised): from 12 s (5 atoms, 500 k-points, 7 steps) to 42 s (5 atoms, 1,080 k-points, 4 steps) on 16 vCPUs (Intel Xeon), summing to 2.2 min.", "Our DFT code, r²SCAN single point with band energies (5 atoms, 1,176 k-points, bands at 710 k-points, spin-polarised): 38 s on 16 vCPUs (Intel Xeon).", "Our DFT code, r²SCAN single point with density of states (5 atoms, 288 k-points, 2,304-point k-mesh for the density of states, spin-polarised): 22 s on 16 vCPUs (Intel Xeon).", "Our DFT code, r²SCAN+SOC single point with density of states (5 atoms, 288 k-points, 2,304-point k-mesh for the density of states): 1.7 min on 16 vCPUs (Intel Xeon).", "Together these used 2.4 vCPU-hours."]}}